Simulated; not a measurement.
{"formula": "CsRb3K2Bi2", "space_group": "P3m1", "property": "orbital make-up of the electronic states", "method": {"name": "r²SCAN+rVV10, with Löwdin's projections of the states", "program": "our DFT code", "known_error": "In our tests on 61 crystals, our DFT code and VASP agreed within 0.05 eV on a centre and 1 point on a share nine times in ten, but another choice of orbitals often changes a share by 10 to 60% of itself, and typically moves a centre by 0.1 eV, or by 0.3 for an early metal's d and 0.7 for a metal's p."}, "notes": ["Our DFT code projects the states on free atoms' orbitals, made orthogonal by Löwdin's method, and our own script averages over energy, so counts and shares are approximate.", "A shell's centre is the mean energy of the middle 80% of its filled states, over all its element's atoms, and its marks are the means around their 10% and 90% points. Its count includes its share of the bonds, so a formally empty shell has one too.", "Energies are from the valence-band top, and states are counted down to −17 eV. A shell may have gaps between its marks, so its centre is a mean and needn't be a level. Weight in a distant band can pull a mark far out, and the centre too.", "The shares of the highest filled and the lowest empty state are means over any states that are degenerate with them. Those within 0.3 eV can differ, since a flatter band nearby can outweigh that state.", "The empty d shell of Cs isn't projected on, so the other atoms' shares take in part of that weight.", "These states are calculated without spin–orbit coupling, which would split Bi 6p, Cs 5p and Rb 4p, and could mix or swap the make-up of the band edges.", "The remaining notes are on the crystal's structure and ground state.", "Without spin–orbit coupling, the gap in r²SCAN+rVV10 of a compound of Pb, Bi or Po can be far wider than the real one, as it is in PbTe and Bi₂Te₃.", "With spin–orbit coupling a gap in r²SCAN+rVV10 is usually too narrow, so it needn't be nearer the real one than the gap without."], "caution": "Some of these results are doubtful; see the notes after them.", "values": {"filled_shells": {"Cs 5p": {"electrons_per_atom": 6.0, "centre_eV": -9.77, "lower_mark_eV": -9.9, "upper_mark_eV": -9.5}, "Rb 4p": {"electrons_per_atom": 6.0, "centre_eV": -12.38, "lower_mark_eV": -12.5, "upper_mark_eV": -12.2}, "K 3p": {"electrons_per_atom": 6.0, "centre_eV": -14.88, "lower_mark_eV": -15.0, "upper_mark_eV": -14.8}, "Bi 6s": {"electrons_per_atom": 1.8, "centre_eV": -8.91, "lower_mark_eV": -9.3, "upper_mark_eV": -8.8}, "Bi 6p": {"electrons_per_atom": 4.7, "centre_eV": -0.36, "lower_mark_eV": -0.9, "upper_mark_eV": -0.1}}, "shares_within_0.3_eV_of_the_valence_band_top_percent": {"Bi 6p": 90, "the rest": 10}, "shares_within_0.3_eV_of_the_conduction_band_bottom_percent": {"Bi 6p": 15, "Bi 6s": 14, "the rest": 72}, "shares_of_the_highest_filled_state_percent": {"Bi 6p": 95, "the rest": 5}, "shares_of_the_lowest_empty_state_percent": {"Bi 6s": 17, "the rest": 83}}, "structure": {"cell": {"a": 6.244, "c": 11.581}, "sites": [["Cs", "1a", 0, 0, 0], ["Rb", "1a", 0, 0, 0.3314], ["Rb", "1b", "1/3", "2/3", 0.4973], ["Rb", "1b", "1/3", "2/3", 0.8295], ["K", "1c", "2/3", "1/3", 0.1719], ["K", "1c", "2/3", "1/3", 0.6565], ["Bi", "1a", 0, 0, 0.6601], ["Bi", "1b", "1/3", "2/3", 0.1685]], "relaxed_in": "r²SCAN+rVV10", "starting_structure": "a calculated one from the Open Quantum Materials Database"}, "ground_state": {"method": "r²SCAN+rVV10", "program": "our DFT code", "energy_above_hull_meV_per_atom": 19, "magnetic_order": "none"}, "notes_on_the_results": {"notes": ["The highest energy at which Cs 5p holds most of the states is −9.73 eV, and the next band begins 0.65 eV above that. The highest energy at which Rb 4p holds most of the states is −12.13 eV, and the next band begins 2.25 eV above that. The highest energy at which K 3p holds most of the states is −14.78 eV, and the next band begins 2.20 eV above that.", "At the conduction-band bottom the band is so light that few k-points lie near it, so the shares within 0.3 eV of it may be off by 10 points.", "The rest of the states lies in shells that aren't named, such as most elements' outer s, or in no orbital, as between the atoms. At the conduction-band bottom it is so large that the named shells are a poor description. Most metals' empty p shells aren't projected on, so their neighbours' counts and shares take in part of that weight.", "The remaining notes are on the crystal's structure and ground state.", "Spin–orbit coupling takes the ground state's density of states at the Fermi level from 0.00 to 0.24 per eV per atom."]}, "run_times": {"this_property": ["Our DFT code, r²SCAN+rVV10 single point with density of states (8 atoms, 108 k-points, 500-point k-mesh for the density of states): 42 s on 16 vCPUs (Intel Xeon)."]}}